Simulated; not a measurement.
{"formula": "BaAu2O2", "space_group": "I4_1/amd", "property": "Bader charges", "method": {"name": "r²SCAN, with Bader's analysis of the density", "program": "our DFT code", "known_error": "In our tests on over 100 crystals, our DFT code's and VASP's mean charges of an element differed by 0.01 e in the median, and by about 0.3 e at most, in perchlorates, where our DFT code's match a calculation with all the electrons."}, "notes": ["A Bader charge is not an oxidation state: in a salt it's usually smaller, and in an alloy it also counts how the atoms share the space.", "Our own script averages the atoms' charges, and gives any maximum of the density on a bond between two like atoms of a non-metal or metalloid to those atoms.", "The values leave out spin–orbit coupling.", "The remaining notes are on the crystal's structure and ground state.", "In our tests on compounds of Rh, Ir, Pd, Pt or Au with oxygen or a halogen, the gap in r²SCAN was typically 30 to 50% narrower than HSE06's, which may itself be too wide.", "With spin–orbit coupling a gap in r²SCAN is usually too narrow, so it needn't be nearer the real one than the gap without."], "structure": {"origin_choice": 2, "cell": {"a": 6.006, "c": 10.615}, "sites": [["Ba", "4a", 0, 0.75, 0.125], ["Au", "8d", 0, 0, 0.5], ["O", "8e", 0, 0.25, 0.121]], "relaxed_in": "r²SCAN", "starting_structure": "a calculated one from the Open Quantum Materials Database"}, "values": {"mean_charges_e": {"Ba": 1.57, "Au": 0.31, "O": -1.09}, "mean_basin_volumes_Å3": {"Ba": 24.4, "Au": 22.8, "O": 12.9}}, "ground_state": {"method": "r²SCAN", "program": "our DFT code", "energy_above_hull_meV_per_atom": 77, "magnetic_order": "none"}, "repeats": [{"of": "Bader's analysis", "report": ["The program critic2 divided VASP's r²SCAN density of our DFT code's structure among the atoms by Bader's method.", "Bader charges, in e, as each element's mean: Ba +1.57, Au +0.30 and O −1.08."]}], "notes_on_the_results": {"notes": ["The remaining notes are on the crystal's structure and ground state.", "The crystal's relaxation began in space group C2/c with 10 atoms in the primitive cell, and ended within 0.03 Å of the higher symmetry of space group I4_1/amd."]}, "run_times": {"this_property": ["Our DFT code, r²SCAN single point with Bader charges (10 atoms, 200 k-points): 20 s on 4 vCPUs (AMD EPYC)."]}}